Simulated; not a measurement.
{"formula": "Sc4V2O9", "space_group": "P-3c1", "property": "altermagnetism and spin splitting", "method": {"name": "r²SCAN+U (U = 1 eV on V)", "program": "dft", "known_error": "Its classing of a given order agreed with a second analysis for all 137 antiferromagnets in our tests, so it is as sure as the calculated order and structure."}, "notes": ["The remaining notes are on the crystal's structure and ground state.", "In our tests on oxides, the gap in r²SCAN with a U missed measured ones by 0.5 eV on average, and was about as often too wide as too narrow.", "r²SCAN+U can choose the wrong magnetic order, or give one to a crystal that really has none."], "structure": {"cell": {"a": 5.242, "c": 14.108}, "sites": [["Sc", "4d", "1/3", "2/3", 0.0251], ["Sc", "4d", "1/3", "2/3", 0.3132], ["V", "4c", 0, 0, 0.1484], ["O", "6f", 0.2909, 0, 0.25], ["O", "12g", 0.0343, 0.3567, 0.9158]], "relaxed_in": "r²SCAN+U (U = 1 eV on V)", "starting_structure": "a calculated one from the Alexandria database"}, "values": {"is_altermagnet": false, "largest_spin_moment_within_a_sphere_μB": 1.52, "best_other_order_less_best_altermagnet_meV_per_magnetic_atom": -2.9}, "ground_state": {"method": "r²SCAN+U", "program": "dft", "energy_above_hull_meV_per_atom": 48, "magnetic_order": "antiferromagnetic"}, "notes_on_the_results": {"notes": ["In the calculated order, spins are opposed in all of the V–V pairs at 2.87 Å. The real crystal's pattern can be another.", "It isn't an altermagnet, since a translation takes one spin's atoms to the other's, which makes the two spins' bands the same at every k-point. Of the orders that were searched, the best altermagnet lies 2.9 meV per V higher. That compares the best order of each sort on the structure and k-points of the search's rougher runs, and so leaves out what each gains by relaxing."]}}